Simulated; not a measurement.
{"formula": "Ga2SiS", "space_group": "I-42d", "property": "point defect", "of": {"defect": "Si on Ga's site"}, "method": {"name": "HSE06 supercell at one k-point, with the atoms held where r²SCAN left them after a search in PBEsol, and corrected for its size", "program": "VASP 6.6.1, with our DFT code for the band gap and the permittivities, and pydefect 0.10.1 for the correction"}, "notes": ["Charges from +1 to −1 were calculated, in a supercell of 48 atoms whose images lie 10.4 Å apart. There, at one mean-value k-point, away from Γ, VASP relaxed twelve defect structures with PBEsol, and then, with r²SCAN, the best at each charge that the defect held. A relaxation stops, often at its first step in the second functional, once it is predicted to gain under 4 meV more in the first or 8 meV in the second, and that gain is counted. One that runs out of steps may have up to 50 meV left. The size correction (after Kumagai and Oba) uses a static permittivity of 13.5 to 14.8 by axis.", "Only the nearest neighbours are listed, so longer bonds may be left out.", "The remaining notes are on the crystal's structure and ground state.", "The gap in r²SCAN is typically 20 to 30% too narrow, by our tests."], "values": {"host_band_gap_eV": 2.12, "stable_charges": [1, -1], "transition_levels": [{"charges": "+1/-1", "above_valence_band_eV": 1.66, "below_conduction_band_eV": 0.46}]}, "structure": {"cell": {"a": 5.536, "c": 11.236}, "sites": [["Ga", "8d", 0.2392, 0.25, 0.125], ["Si", "4a", 0, 0, 0], ["S", "4b", 0, 0, 0.5]], "relaxed_in": "r²SCAN", "starting_structure": "a calculated one from the Alexandria database"}, "ground_state": {"method": "r²SCAN", "program": "our DFT code", "energy_above_hull_meV_per_atom": 51, "magnetic_order": "none"}, "notes_on_the_results": {"notes": ["VASP then ran HSE06 on four of the defect's structures and on the perfect cell, with the atoms held. Those are the states that were stable in r²SCAN or might become so, and the hybrid hasn't tested any other charge. The valence-band top is the perfect cell's highest level, moved by r²SCAN's step from its k-point to the true top, and the gap of 2.1 eV is HSE06's by our DFT code.", "As the Fermi level rises through the gap, the defect's charge goes from +1 to −1. (+1/−1) lies 1.66 eV above the valence-band top and 0.46 eV below the conduction-band bottom. It takes more than one electron at once (negative U), and there the charge 0 lies 0.17 eV higher.", "Counting from the valence-band top, the study from r²SCAN's energies, in the same gap, has (+1/−1) at 1.59 eV.", "At a charge of +1, it has 2 S at 2.28 Å and 2 Si at 2.33 Å, where Ga had 2 Si at 2.38 Å and 2 S at 2.44 Å. At a charge of −1, it has 1 S at 2.18 Å, 2 Si at 2.36 to 2.41 Å and 1 Ga at 2.47 Å, where Ga had 2 Si at 2.38 Å and 2 S at 2.44 Å (of which 1 S is now 3.64 Å away), and lies 1.2 Å off the site, and one S atom has moved 1.0 Å off its site."], "on_the_method": {"known_error": "This sort of defect wasn't checked systematically, but donors' levels deeper than 0.1 eV were 0.3 eV from measured ones on average, and anion vacancies' 0.5 eV."}}, "run_times": {"this_property": ["Our DFT code, r²SCAN single point (8 atoms, 75 k-points): 6 s on 4 vCPUs (AMD EPYC).", "Our DFT code, HSE06 single point with band energies (8 atoms, 75 k-points, bands at 2 k-points): 42 s on 16 vCPUs (AMD EPYC).", "Our DFT code, r²SCAN single point with band energies (8 atoms, 147 k-points, bands at 4 k-points): 6 s on 4 vCPUs (Intel Xeon 6975P-C).", "Our DFT code, r²SCAN DFPT Γ-point phonons, permittivity and Born charges with their ground state (8 atoms, 5×5×5 k-mesh, 9×9×9 k-mesh for the density and further k-points of its own for the field's response): 46 s on 16 vCPUs (AMD EPYC).", "pydefect, finite-size charge corrections, 18 runs: 2 to 3 s each on 4 vCPUs, summing to 41 s.", "Its runs, timed or not, include those on the perfect crystal, and the semilocal search for the defect's structures."]}}